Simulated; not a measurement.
{"formula": "ZrCoNi4", "space_group": "F-43m", "property": "magnetocrystalline anisotropy and orbital moments", "method": {"name": "r²SCAN with spin–orbit coupling, by second variation with a local stand-in for r²SCAN's exchange–correlation kernel in the spins' response", "program": "dft", "known_error": "We haven't tested its orbital moments against measurements."}, "notes": ["Orbital moments are means over a site's atoms, within atomic spheres, in second variation, and positive where parallel to the atom's spin.", "The finest k-mesh has 512 points, with 53 empty bands and a smearing of 0.1 eV.", "The remaining notes are on the crystal's structure and ground state.", "r²SCAN puts the magnetic metals Cr, Fe and Co too low in energy beside many of their compounds, so one that has been made can seem unstable, most of all where that element is among its competing phases.", "r²SCAN can give a metal moments that are too large, or that the real one lacks, and can choose the wrong order."], "values": {"anisotropy_constant_MJ_per_m3": null, "spin_magnetisation_T": 0.41, "orbital_moments_μB": {"spins along a": {"Zr": -0.002, "Co": 0.073, "Ni": 0.016}}}, "structure": {"cell": {"a": 6.672}, "sites": [["Zr", "4a", 0, 0, 0], ["Co", "4c", 0.25, 0.25, 0.25], ["Ni", "16e", 0.6239, 0.6239, 0.6239]], "relaxed_in": "r²SCAN", "starting_structure": "a calculated one from the Alexandria database"}, "ground_state": {"method": "r²SCAN", "program": "dft", "energy_above_hull_meV_per_atom": 29, "magnetic_order": "ferromagnetic"}, "notes_on_the_results": {"notes": ["Spin–orbit coupling is added to the collinear state by second variation. In r²SCAN the spin moments within atomic spheres are Zr −0.15, Co 1.85, Ni 0.31 μB.", "The crystal and its order are cubic, so to second order in the coupling no direction is favoured. The fourth-order constant that is left isn't calculated. In a metal it is usually some hundredths of a MJ/m³, but can be much more where an atom has a large orbital moment."]}, "run_times": {"this_property": ["r²SCAN single point with force-theorem magnetic anisotropy (6 atoms, 8×8×8 k-mesh, spin-polarised): 43 s on 4 vCPUs (AMD EPYC)."]}}